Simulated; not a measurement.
{"formula": "K3CaCe2O6", "space_group": "C2/m", "property": "orbital make-up of the electronic states", "method": {"name": "r²SCAN+U (U = 1 eV on Ce), with Löwdin's projections of the states", "program": "dft", "known_error": "We haven't tested it with a U on an f shell, and without a U another choice of orbitals often changes a share by 10 to 60% of itself, and typically moves a centre by 0.1 eV, or by 0.3 for an early metal's d and 0.7 for a metal's p."}, "notes": ["The DFT code projects the states on free atoms' orbitals, made orthogonal by Löwdin's method, and our own script averages over energy, so counts and shares are approximate.", "A shell's centre is the mean energy of the middle 80% of its filled states, over all its element's atoms, and its marks are the means around their 10% and 90% points. Its count includes its share of the bonds, so a formally empty shell has one too.", "What a shell has below the lowest energy that is counted, as in the 2s bands of N, O and F, is left out, so its count can be short.", "Energies are from the Fermi level, and states are counted down to −12 eV, or −17 for K 3p. A shell may have gaps between its marks, so its centre is a mean and needn't be a level. Weight in a distant band can pull a mark far out, and the centre too.", "The U lowers the filled states of the shell that it acts on and raises the empty ones, so these figures depend on its size.", "Densities of states are of both spins, and are converged to about 5%, except beside narrow peaks and in dips. Those at the Fermi level are averaged over about 0.1 eV, so beside a steep edge they take in its tail.", "The empty d shell of K isn't projected on, though those of Ca, Sr and Ba are. So the other atoms' figures take in part of that weight, and can read up to about a fifth higher than they would beside one of those three.", "Most metals' empty p shells aren't projected on, so their neighbours' counts and shares take in part of that weight.", "The empty d shell of Ca is projected on for the shares, and not for the counts.", "The d shells of Ca and Ce are wide enough to take in part of the neighbours' states, so their weight in the filled states and at the Fermi level can be too high.", "These states are calculated without spin–orbit coupling, which would split Ce 4f.", "The remaining notes are on the crystal's structure and ground state.", "r²SCAN+U can choose the wrong magnetic order, or give one to a crystal that really has none."], "caution": "The crystal's structure or ground state is in some doubt; see the notes after the results.", "structure": {"cell": {"a": 6.17, "b": 10.685, "c": 6.518, "beta": 108.35}, "sites": [["K", "2a", 0, 0, 0], ["K", "4g", 0, 0.3381, 0], ["Ca", "2d", 0, 0.5, 0.5], ["Ce", "4h", 0, 0.1669, 0.5], ["O", "4i", 0.2197, 0, 0.6895], ["O", "8j", 0.2352, 0.3281, 0.6902]], "relaxed_in": "r²SCAN+U (U = 1 eV on Ce)", "starting_structure": "a calculated one from the Alexandria database"}, "values": {"filled_shells": {"K 3p": {"electrons_per_atom": 5.9, "centre_eV": -14.74, "lower_mark_eV": -15.0, "upper_mark_eV": -14.6}, "Ce 5d": {"electrons_per_atom": 1.4, "centre_eV": -4.13, "lower_mark_eV": -4.7, "upper_mark_eV": -3.3}, "Ce 4f": {"electrons_per_atom": 1.0, "centre_eV": -1.5, "lower_mark_eV": -3.5, "upper_mark_eV": 0.0}, "O 2p": {"electrons_per_atom": 5.0, "centre_eV": -3.48, "lower_mark_eV": -4.4, "upper_mark_eV": -2.8}}, "states_at_the_fermi_level_per_eV_per_atom": 0.66, "mean_states_per_eV_per_atom_in_ranges_from_the_fermi_level": {"−1.5 to 0 eV": 0.056, "−0.3 to 0 eV": 0.28, "0 to 0.3 eV": 0.28, "0 to 1.5 eV": 0.28}, "shares_at_the_fermi_level_percent": {"Ce 4f": 99}, "states_at_the_fermi_level_per_eV_per_atom_of_its_element": {"Ca 3d": 0.013, "Ce 5d": 0.008, "Ce 4f": 3.91, "O 2p": 0.006}}, "ground_state": {"method": "r²SCAN+U", "program": "dft", "energy_above_hull_meV_per_atom": 0, "magnetic_order": "ferromagnetic", "kind_of_order_is_decided_in_this_method": false}, "notes_on_the_results": {"notes": ["Within 1.5 eV of the Fermi level the density of states, per eV and atom and averaged over about 0.1 eV, is highest (1.50) at the upper end of that range. Unaveraged, it is under 0.002, as in a gap or a very light band, from about −2.52 to −0.12 eV.", "The remaining notes are on the crystal's structure and ground state.", "The magnetic order is undecided, since the lowest states are too close to rank with confidence.", "The electrons with a U may settle in several states, and this is the lowest that a search found in this cell.", "The ground state's Fermi level lies about 0.1 eV above a gap of about 2.4 eV, with 1 electron between them for every 12 atoms, and about 0.1 eV below a gap of about 1.0 eV, with 1 hole between them for every 12 atoms.", "The crystal comes out as a metal with its U, which suits insulators: a U favours moments, and an order of charges or orbitals that would open a gap can be missed."]}, "run_times": {"this_property": ["r²SCAN+U single point with density of states, 2 runs (12 atoms, 294 k-points, 1,859-point k-mesh for the density of states, spin-polarised): 74 s to 1.7 min each on 16 vCPUs (AMD EPYC).", "Of these, the runs added for the analysis of the shells (methods run: r²SCAN+U) used 27 vCPU-minutes.", "Of these, the runs added for the analysis of the Fermi level (methods run: r²SCAN+U) used 20 vCPU-minutes.", "A calculation may also rest on runs that weren't added for it."]}}